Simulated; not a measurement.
{"formula": "Ga2AlN3", "space_group": "Imm2", "property": "point defect", "of": {"defect": "N vacancy", "site": ["N", "4d", 0, 0.1627, 0.7565]}, "method": {"name": "HSE06 supercell at one k-point, with the atoms held where r²SCAN left them after a search in PBEsol, and corrected for its size", "program": "VASP 6.6.1, with our DFT code for the band gap and the permittivities, and pydefect 0.10.1 for the correction", "known_error": "Seven anion vacancies' levels were 0.5 eV from measured ones on average."}, "notes": ["The remaining notes are on the crystal's structure and ground state.", "The gap in r²SCAN is typically 20 to 30% too narrow, by our tests."], "caution": "Some of these results are doubtful; see the notes after them.", "structure": {"cell": {"a": 3.151, "b": 9.453, "c": 4.451}, "sites": [["Ga", "4d", 0, 0.3341, 0], ["Al", "2a", 0, 0, 0.0011], ["N", "2b", 0, 0.5, 0.7377], ["N", "4d", 0, 0.1627, 0.7565]], "relaxed_in": "r²SCAN", "starting_structure": "a calculated one from the Alexandria database"}, "values": {"host_band_gap_eV": 3.77, "stable_charges": [3, 2, 1, 0, -1], "transition_levels": [{"charges": "+3/+2", "above_valence_band_eV": 0.42, "below_conduction_band_eV": 3.34}, {"charges": "+2/+1", "above_valence_band_eV": 0.48, "below_conduction_band_eV": 3.28}, {"charges": "+1/0", "above_valence_band_eV": 3.28, "below_conduction_band_eV": 0.49}, {"charges": "0/-1", "above_valence_band_eV": 3.55, "below_conduction_band_eV": 0.22}]}, "ground_state": {"method": "r²SCAN", "program": "our DFT code", "energy_above_hull_meV_per_atom": 13, "magnetic_order": "none"}, "notes_on_the_results": {"notes": ["Charges from +3 to −3 were calculated, in a supercell of 72 atoms whose images lie 9.5 Å apart. There, at one mean-value k-point, away from Γ, VASP relaxed 20 defect structures with PBEsol, and then, with r²SCAN, the best at each charge that the defect held. A relaxation stops, often at its first step in the second functional, once it is predicted to gain under 4 meV more in the first or 8 meV in the second, and that gain is counted. One that runs out of steps may have up to 50 meV left. The size correction (after Kumagai and Oba) uses a static permittivity of 9.2. Of two sites it is on the one that is lowest at a charge of +3, by 0.36 eV in PBEsol. Its other charges were started only there, and on another site its levels may differ.", "VASP then ran HSE06 on five of the defect's structures and on the perfect cell, with the atoms held. Those are the states that were stable in r²SCAN or might become so, and the hybrid hasn't tested any other charge. The valence-band top is the perfect cell's highest level, moved by r²SCAN's step from its k-point to the true top, and the gap of 3.8 eV is HSE06's by our DFT code.", "As the Fermi level rises through the gap, the defect's charge goes from +3 to +2, then +1, then 0, then −1. (+3/+2) lies 0.42 eV above the valence-band top and 3.34 eV below the conduction-band bottom. (+2/+1) lies 0.48 eV above the valence-band top and 3.28 eV below the conduction-band bottom. (+1/0) lies 3.28 eV above the valence-band top and 0.49 eV below the conduction-band bottom. (0/−1) lies 3.55 eV above the valence-band top and 0.22 eV below the conduction-band bottom.", "Counting from the valence-band top, the study from r²SCAN's energies, in the same gap, has (+3/+2) at 0.38 eV; (+2/+1) at 0.51 eV; (+1/0) at 3.17 eV; (0/−1) at 3.55 eV.", "At a charge of +3, its nearest Al (at first 1.88 Å away) moves about 0.4 Å outwards, and its 3 nearest Ga (at first 1.95 Å away) move about 0.4 Å outwards. At a charge of +2, with one unpaired electron and 34% of the atoms' spin on three Ga, its nearest Al (at first 1.88 Å away) moves about 0.25 Å outwards, and its 3 nearest Ga (at first 1.95 Å away) move about 0.2 Å outwards. At a charge of +1, its nearest Al (at first 1.88 Å away) moves about 0.15 Å outwards, and its 3 nearest Ga (at first 1.95 Å away) move by under 0.05 Å on average. At a charge of 0, with one unpaired electron and 49% of the atoms' spin on three Ga, its nearest Al (at first 1.88 Å away) moves about 0.05 Å outwards, and its 3 nearest Ga (at first 1.95 Å away) move about 0.05 Å inwards. At a charge of −1, its nearest Al (at first 1.88 Å away) moves about 0.05 Å inwards, and its 3 nearest Ga (at first 1.95 Å away) move about 0.1 Å inwards.", "The charge +2 is stable by only 0.03 eV, which is within this method's error, so it may not be stable at all. HSE06 often makes so wide a gap too narrow, by a few tenths of an eV or, in the widest, by over 2 eV, so levels may lie further from one edge or both than is given, and one just inside the true gap may be missed."]}, "run_times": {"this_property": ["Our DFT code, r²SCAN single point (6 atoms, 135 k-points): 6 s on 4 vCPUs (Intel Xeon Platinum 8488C).", "Our DFT code, HSE06 single point (6 atoms, 135 k-points): 12 s on 16 vCPUs (AMD EPYC).", "Our DFT code, r²SCAN single point with band energies (6 atoms, 243 k-points, bands at 4 k-points): 9 s on 4 vCPUs (Intel Xeon Platinum 8175M).", "Our DFT code, r²SCAN DFPT Γ-point phonons, permittivity and Born charges with their ground state (6 atoms, 240 k-points, further k-points of its own for the field's response): 40 s on 4 vCPUs (Intel Xeon 6975P-C).", "pydefect, finite-size charge corrections, 27 runs: 2 to 3 s each on 4 vCPUs, summing to 55 s.", "Its runs, timed or not, include those on the perfect crystal, and the semilocal search for the defect's structures."]}}